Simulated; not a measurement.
{"formula": "Ba3Cd2As4", "space_group": "C2/m", "property": "surface energy and work function", "of": {"face": "(1 0 0)", "termination": "As, with Cd at 0.61 Å beneath it as cut"}, "method": {"name": "r²SCAN+rVV10 on a slab", "program": "dft", "known_error": "In our r²SCAN tests, work functions were 0.2 eV too low on average and up to 0.7 (37 faces of 16 crystals), and five elements' mean surface energies within 21% of measurement; compounds' are untested."}, "notes": ["The surface stress is rough: in our test on one face of a metal, it went from 0.8 to 1.9 N/m with the mesh and the thickness.", "The cut breaks 11.9 Ba–As (3.38 Å) and 6.0 Cd–As (2.78 Å) bonds per nm², for the two new faces together.", "The slab is bare and stoichiometric. A learned potential (PET-OMat) chose its cut and starting positions, from which r²SCAN+rVV10 relaxed it. A reconstruction may have been missed, and no other thickness was tried."], "caution": "The crystal's structure or ground state is in some doubt; see the notes after the results.", "values": {"surface_energy_J_per_m2": 0.89, "work_function_eV": 4.37, "tensile_surface_stress_averaged_over_directions_N_per_m": 0.4, "outer_atoms_move_out_from_slab_middle_A": {"As": 0.08}}, "structure": {"cell": {"a": 17.075, "b": 4.6, "c": 7.29, "beta": 112.24}, "sites": [["Ba", "2a", 0, 0, 0], ["Ba", "4i", 0.1425, 0, 0.5782], ["Cd", "4i", 0.3313, 0, 0.0292], ["As", "4i", 0.2073, 0, 0.1907], ["As", "4i", 0.4946, 0, 0.3256]], "relaxed_in": "r²SCAN+rVV10", "starting_structure": "a measured one from the Crystallography Open Database", "slab": {"atoms": 18, "thickness_A": 15.8, "surface_cell": {"a": 4.6, "b": 7.29, "gamma": 90.0}}}, "ground_state": {"method": "r²SCAN+rVV10", "program": "dft", "energy_above_hull_meV_per_atom": 0, "magnetic_order": "none"}, "notes_on_the_results": {"notes": ["The remaining notes are on the crystal's structure and ground state.", "The ground state's bands, in r²SCAN+rVV10, touch or overlap only slightly, and that functional can close a real gap."]}, "run_times": {"this_property": ["The learned potential PET-OMat, first guess at the structure, which DFT may not use (9 atoms): 11 s on 4 vCPUs (AMD EPYC).", "The learned potential PET-OMat, screening and relaxations of candidate slabs, 3 runs (at most 128 atoms): from 39 s (1 face) to 4.1 min (15 faces) on 16 vCPUs (AMD EPYC), summing to 5.5 min.", "r²SCAN+rVV10 relaxation in a fixed cell, 3 runs (cell with vacuum): from 17 s (18 atoms, 40 k-points, 4 steps) to 2.1 min (36 atoms, 16 k-points, 5 steps) on 16 vCPUs, summing to 3.5 min.", "r²SCAN+rVV10 single point, 6 runs: from 43 s (36 atoms, 36 k-points, cell with vacuum) to 2.0 min (9 atoms, 928 k-points) on 16 vCPUs, summing to 6.3 min.", "r²SCAN+rVV10 single point with band energies (36 atoms, 36 k-points, bands at 14 k-points, cell with vacuum): 2.5 min on 16 vCPUs (Intel Xeon).", "Together these used 4.8 vCPU-hours.", "These runs were for 3 cuts of its faces together."]}}